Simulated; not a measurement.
{"formula": "CuCl", "space_group": "F-43m", "property": "the optical frequencies, with the atoms that move in each", "method": {"name": "lattice dynamics at Γ, starting from the crystal as relaxed in HSEsol", "program": "our DFT code", "run_in": "HSEsol", "as_run": ["Our DFT code calculated the vibrations at Γ by perturbation theory in HSEsol, for the relaxed crystal."], "in_general": "The harmonic frequencies at the zone centre of the primitive cell are calculated in the ground state's own method and magnetic order, for a metal or an insulator. They leave out the longitudinal shift, anharmonicity and the rest of the zone, so they can't show that a crystal is stable. Against 15 or more crystals' measurements, r²SCAN's and HSE06's highest frequency was typically 2 or 3% off, more if soft. Our DFT code gives the force constants, or VASP the forces on displaced atoms, from which our own scripts take them. The scripts impose the crystal's symmetry and the acoustic sum rule, and find the modes."}, "notes": ["Our DFT code calculated the vibrations at Γ by perturbation theory in HSEsol, for the relaxed crystal."], "values": {"lowest_optical_vibration_at_Γ_in_cm⁻¹": 170, "highest_vibration_at_Γ_without_the_longitudinal_shift_in_cm⁻¹": 170}, "structure": {"cell": {"a": 5.343}, "sites": [["Cu", "4a", 0, 0, 0], ["Cl", "4c", 0.25, 0.25, 0.25]], "relaxed_in": "HSEsol", "starting_structure": "a measured one from the Crystallography Open Database"}, "notes_on_the_results": {"notes": ["Optical vibrations at Γ in cm⁻¹: 170 (×3). Its kinetic energy is 64% Cl and 36% Cu. In a polar crystal these are the transverse frequencies.", "Each element's frequency in cm⁻¹, if one of its atoms moved in every primitive cell, all in step, with the other atoms held, as a root mean square over sites and directions: Cu 102 and Cl 136. That leaves out the forces between an atom and its own copies, the nearest 3.8 Å away, so an atom that moved alone could be far faster. The root mean square of all the frequencies at Γ, with the three acoustic ones as zero, is 120 cm⁻¹."]}, "run_times": {"this_calculation": ["Our DFT code, HSEsol DFPT Γ-point phonons with their ground state (2 atoms, 8×8×8 k-mesh): 2.0 min on 16 vCPUs (Intel Xeon)."]}}